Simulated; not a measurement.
{"formula": "La2Bi4O9", "space_group": "P-3c1", "property": "elastic stiffness", "method": {"name": "r²SCAN, from the stresses under small strains with the atoms relaxed, at 0 K", "program": "dft", "known_error": "In our tests of r²SCAN on semiconductors and insulators without moments, the bulk modulus was typically 6% from the measured one (167 crystals), and the shear modulus 4%, mostly too high (57)."}, "notes": ["The values leave out spin–orbit coupling.", "The remaining notes are on the crystal's structure and ground state.", "With spin–orbit coupling a gap in r²SCAN is usually too narrow, so it needn't be nearer the real one than the gap without."], "caution": "Some of these results are doubtful; see the notes after them.", "structure": {"cell": {"a": 6.259, "c": 14.813}, "sites": [["La", "4c", 0, 0, 0.1339], ["Bi", "4d", "1/3", "2/3", 0.0263], ["Bi", "4d", "1/3", "2/3", 0.3062], ["O", "6f", 0.2822, 0, 0.25], ["O", "12g", 0.0901, 0.3944, 0.9251]], "relaxed_in": "r²SCAN", "starting_structure": "a calculated one from the Alexandria database"}, "values": {"bulk_modulus_GPa": null, "shear_modulus_GPa": null, "young_modulus_GPa": null, "poisson_ratio": null, "elastically_stable": null, "elastic_constants_GPa": null, "density_g_per_cm3": 8.31}, "ground_state": {"method": "r²SCAN", "program": "dft", "energy_above_hull_meV_per_atom": 111, "magnetic_order": "none"}, "notes_on_the_results": {"notes": ["Two cells with opposite strains lie on average 0.16 meV per atom lower than they would if their stress were linear in the strain, so the stresses give no reliable elastic constants. That happens where the structure is a shallow saddle at 0 K, so that a small strain of either sign tips its atoms off their places.", "A linear fit to the stresses all the same gives, in GPa, C₁₁ = 58.6, C₁₂ = 182, C₁₃ = 37.5, C₃₃ = 61.4, C₄₄ = 29.1, C₁₄ = 19.3 (atoms relaxed under strains of about 1%, x along a and y in the plane of a and b). By those the crystal would be mechanically unstable, but such a fit can't show that it is. These numbers may be far off, and don't count as results.", "The remaining notes are on the crystal's structure and ground state.", "Another structure of this formula, one from the Materials Project in space group C2, lies 53 meV per atom below the crystal.", "The ground state's band edges weren't searched for again with spin–orbit coupling, so its gap with that may be too wide.", "Without spin–orbit coupling, a wide gap in r²SCAN of an oxide of Bi is typically within about 10% of the measured edge of absorption."]}, "run_times": {"this_property": ["r²SCAN relaxation in a fixed cell for the elastic constants, 5 runs (30 atoms, 50 k-points): from 16 s (3 steps) to 67 s (8 steps) on 16 vCPUs (AMD EPYC), summing to 3.8 min."]}}